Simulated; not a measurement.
{"material": "amorphous Si₈₉Zr₁₁ oxide", "family": "silicate glasses and oxynitrides", "design": {"base": "Si", "second": "Zr", "second_percent": 11, "third": null, "third_percent": 0, "fourth": null, "fourth_percent": 0, "nitrogen": 0}, "nominal_atomic_percent": {"O": 66.67, "Si": 29.67, "Zr": 3.67}, "method": "One cell of this glass, which learned potentials quenched from the melt and DFT then relaxed. One cell's values scatter about the glass's. Springs kept the hot anions from pairing. So fast a quench leaves more disorder than a real glass has, and the composition may really crystallise or unmix. VASP then calculated the cells in r²SCAN+rVV10 at one k-point, without spin. A cell counts as relaxed if no force is over 0.15 eV/Å. A learned potential proposes how the ions follow a strain or a field, and directions in which it slides are pinned. That can leave one cell's modulus a fifth too high. The moduli are Voigt's averages, an upper bound. Neighbours are counted within 1.32 times the cation's usual distance to its three nearest anions, and their means are over the cations. The mean bond length averages each kind of bond's median. The formation energy is from the elements' crystals and molecules, whose runs had their own cutoff and k-meshes, with no correction. The electrons' responses are plain r²SCAN's. The spectrum is of independent electrons on a finer mesh, with the empty bands raised by HSE06's shift. Tauc's line is fitted where α is 30,000 to 100,000 per cm, and no gap is given where it ends well below the cells' lowest transitions. The index is at 633 nm, from ε∞ in a finite field, with that spectrum's dispersion.", "check_against_measurements": {"summary": "Against measurements on dense films and bulk glasses of oxides and oxynitrides, this method's mean error, and its root-mean-square error in a change, were: density 1% low and 5% (45 cases); Young's modulus 18% low and 21% (29 cases); index 1% high and 3% (34 cases); dielectric constant κ 3% low and 37% (76 cases); Tauc gap 13% low and 23% (31 cases, and 1 with no value). Over amorphous materials of all sorts, they were 1% high and 2% for 50 bond lengths, and 1% high and 13% for 53 coordination numbers. No formation energy or thermal conductivity was compared.", "properties": {"density": {"bar": "met", "least_change_taken_as_resolved": "12%"}, "Young's modulus": {"bar": "missed, with an error in a change of 21% (23% among films), against a bar of 11% and 64% for predicting no change", "least_change_taken_as_resolved": "26%"}, "refractive index": {"bar": "missed, with an error in a change of 4.1% among films, against a bar of 3.5% and 19% for predicting no change", "least_change_taken_as_resolved": "7%"}, "dielectric constant κ": {"bar": "missed, with an error in a change of 37% (45% among films), against a bar of 15% and 90% for predicting no change", "least_change_taken_as_resolved": "57%"}, "Tauc gap": {"bar": "missed, with an error in a change of 23%, against a bar of 9% and 39% for predicting no change", "least_change_taken_as_resolved": "26%"}, "mean bond length": {"bar": "missed, with an error in a change of 2.7% among films, against a bar of 2% and 22% for predicting no change", "least_change_taken_as_resolved": "4%"}, "mean coordination number": {"bar": "missed, with an error in a change of 13% (15% among films), against a bar of 10% and 69% for predicting no change", "least_change_taken_as_resolved": "17%"}}}, "atoms_in_the_cell": {"O": 68, "Si": 30, "Zr": 4}, "density_g_per_cm3": 2.665, "youngs_modulus_gpa": 70.016, "mean_coordination": 4.176, "mean_bond_length_angstrom": 1.676, "formation_energy_ev_per_atom": -3.042, "static_dielectric_constant": 4.848, "refractive_index": 1.556, "tauc_gap_ev": 6.326, "bulk_modulus_gpa": 41.383, "shear_modulus_gpa": 28.742, "electronic_dielectric_constant": 2.388, "hse06_gap_between_levels_at_gamma_ev": 6.324, "failures": [], "structure_from_the_learned_potential": {"cubic_cell_side_angstrom": 11.329, "positions_angstrom": {"O": [[8.44, 10.338, 8.347], [3.546, 10.066, 9.83], [5.221, 0.923, 5.378], [0.174, 4.558, 5.36], [4.746, 4.975, 4.635], [7.634, 3.989, 10.61], [9.496, 1.074, 7.42], [1.414, 2.742, 3.819], [0.24, 3.199, 9.192], [6.013, 4.821, 2.226], [11.281, 8.678, 9.683], [7.42, 0.73, 3.807], [2.933, 1.688, 9.759], [3.495, 3.912, 2.642], [10.42, 5.275, 10.359], [9.797, 1.256, 4.811], [8.277, 5.823, 9.101], [3.532, 8.119, 0.168], [5.785, 2.783, 3.607], [3.415, 5.513, 0.112], [8.419, 7.895, 7.496], [7.254, 8.924, 0.815], [0.46, 2.156, 6.234], [3.703, 6.217, 6.662], [2.702, 11.005, 3.679], [8.023, 1.455, 9.593], [4.561, 2.211, 7.638], [6.733, 0.725, 7.445], [1.503, 5.492, 9.561], [0.072, 1.08, 0.274], [10.568, 5.56, 3.125], [10.217, 10.059, 0.519], [5.551, 2.351, 10.031], [10.713, 7.649, 0.78], [9.001, 9.749, 5.699], [3.914, 6.931, 2.418], [8.23, 6.741, 0.082], [4.161, 11.041, 7.47], [9.205, 4.738, 0.934], [0.479, 11.213, 8.944], [10.534, 7.786, 4.625], [9.222, 5.765, 5.47], [2.604, 3.949, 5.822], [2.398, 6.243, 4.424], [7.157, 2.068, 0.768], [9.599, 0.81, 2.186], [9.484, 9.656, 3.158], [6.132, 6.518, 7.635], [10.734, 9.303, 7.368], [0.599, 10.817, 2.309], [3.569, 10.6, 1.099], [3.716, 4.078, 9.213], [2.727, 1.601, 1.842], [8.63, 2.99, 3.228], [1.436, 9.546, 0.151], [5.005, 0.46, 2.814], [5.682, 6.79, 0.383], [4.475, 8.574, 7.669], [10.793, 5.316, 7.733], [8.505, 7.05, 3.117], [1.472, 6.453, 1.888], [1.986, 9.372, 7.898], [9.448, 3.387, 6.463], [6.819, 8.01, 9.613], [0.274, 10.119, 4.747], [3.892, 6.635, 9.185], [1.091, 3.708, 1.393], [1.904, 8.602, 3.273]], "Si": [[1.363, 10.104, 3.544], [5.181, 0.868, 6.982], [2.16, 3.018, 2.393], [9.118, 9.323, 7.266], [4.581, 6.97, 7.766], [3.043, 9.604, 11.298], [3.481, 0.263, 2.365], [0.087, 4.808, 9.134], [4.141, 6.792, 0.819], [10.772, 0.08, 1.366], [10.151, 9.366, 4.607], [4.974, 4.159, 3.262], [1.197, 3.316, 5.31], [8.151, 0.602, 8.207], [6.895, 7.68, 11.185], [7.442, 7.033, 8.447], [2.393, 7.072, 3.035], [10.213, 4.801, 6.299], [3.105, 5.405, 9.853], [11.304, 8.917, 11.272], [9.685, 6.503, 4.093], [4.183, 2.544, 9.181], [7.086, 2.419, 10.523], [3.539, 9.762, 8.227], [0.497, 9.663, 8.478], [8.864, 1.419, 3.5], [5.879, 1.201, 3.933], [8.729, 5.307, 10.643], [3.355, 5.339, 5.376], [10.147, 1.942, 6.23]], "Zr": [[7.63, 3.754, 1.736], [8.937, 8.407, 1.734], [11.266, 5.366, 1.328], [0.966, 1.51, 9.912]]}}, "structure_relaxed_by_dft": {"cubic_cell_side_angstrom": 11.267, "positions_angstrom": {"O": [[8.417, 10.229, 8.342], [3.639, 9.933, 9.763], [5.2, 0.992, 5.336], [0.183, 4.487, 5.333], [4.733, 4.973, 4.618], [7.588, 3.951, 10.562], [9.454, 1.044, 7.436], [1.364, 2.664, 3.77], [0.265, 3.21, 9.105], [5.925, 4.859, 2.154], [11.175, 8.604, 9.596], [7.403, 0.765, 3.797], [2.917, 1.591, 9.721], [3.444, 3.88, 2.665], [10.358, 5.25, 10.315], [9.759, 1.26, 4.825], [8.232, 5.767, 9.038], [3.299, 8.002, 0.201], [5.808, 2.825, 3.535], [3.457, 5.426, 0.162], [8.365, 7.813, 7.387], [7.249, 8.963, 0.741], [0.489, 2.097, 6.245], [3.622, 6.108, 6.685], [2.704, 10.966, 3.649], [7.959, 1.399, 9.593], [4.557, 2.186, 7.631], [6.708, 0.672, 7.406], [1.501, 5.51, 9.58], [0.064, 1.115, 0.256], [10.528, 5.545, 3.111], [10.135, 10.044, 0.483], [5.498, 2.319, 10.052], [10.683, 7.646, 0.781], [8.916, 9.741, 5.662], [3.904, 6.913, 2.456], [8.163, 6.734, 0.062], [4.139, 10.957, 7.381], [9.133, 4.749, 0.954], [0.447, 11.134, 8.843], [10.453, 7.771, 4.61], [9.175, 5.723, 5.443], [2.618, 3.849, 5.758], [2.358, 6.188, 4.428], [7.129, 2.06, 0.836], [9.575, 0.854, 2.191], [9.427, 9.635, 3.124], [6.096, 6.405, 7.557], [10.682, 9.202, 7.266], [0.604, 10.744, 2.264], [3.588, 10.49, 1.089], [3.634, 4.009, 9.192], [2.713, 1.579, 1.771], [8.628, 3.037, 3.256], [1.402, 9.639, 0.021], [5.0, 0.496, 2.77], [5.61, 6.899, 0.377], [4.469, 8.48, 7.574], [10.78, 5.358, 7.688], [8.435, 7.012, 3.088], [1.483, 6.414, 1.881], [1.991, 9.283, 7.868], [9.428, 3.369, 6.516], [6.778, 7.969, 9.494], [0.261, 10.115, 4.728], [3.922, 6.573, 9.177], [1.079, 3.684, 1.345], [1.876, 8.56, 3.289]], "Si": [[1.357, 10.073, 3.53], [5.164, 0.859, 6.935], [2.127, 2.977, 2.357], [9.061, 9.248, 7.207], [4.557, 6.879, 7.725], [3.018, 9.537, 11.206], [3.482, 0.257, 2.32], [0.106, 4.82, 9.092], [4.09, 6.764, 0.851], [10.712, 0.105, 1.348], [10.08, 9.356, 4.582], [4.932, 4.178, 3.227], [1.196, 3.233, 5.273], [8.106, 0.553, 8.206], [6.853, 7.707, 11.078], [7.4, 6.958, 8.354], [2.372, 7.038, 3.052], [10.179, 4.781, 6.283], [3.105, 5.362, 9.849], [11.232, 8.912, 11.174], [9.621, 6.478, 4.068], [4.151, 2.491, 9.17], [7.041, 2.382, 10.52], [3.552, 9.671, 8.155], [0.486, 9.578, 8.393], [8.848, 1.458, 3.508], [5.867, 1.24, 3.891], [8.664, 5.281, 10.595], [3.323, 5.274, 5.36], [10.11, 1.916, 6.256]], "Zr": [[7.57, 3.766, 1.781], [8.881, 8.382, 1.709], [11.208, 5.355, 1.301], [0.945, 1.489, 9.816]]}}, "run_times": ["melt and quench on the learned potential PET-MAD-S 1.6 (with VASP's single points, to correct its pressure), 6 runs (99 to 102 atoms): 2,711 to 7,871 s each on 4 vCPUs (AMD EPYC, Intel Xeon).", "r²SCAN+rVV10 relaxation in VASP, 6 runs (99 to 102 atoms): 196 to 1,051 s each on 16 vCPUs (AMD EPYC, Intel Xeon).", "r²SCAN response to a field in VASP, 4 runs (99 to 102 atoms): 935 to 2,505 s each on 16 vCPUs (AMD EPYC, Intel Xeon).", "r²SCAN response to a field in VASP (again, by damped steps, as the Born charges had missed their sum rule) (102 atoms): 3,181 s on 16 vCPUs (AMD EPYC).", "r²SCAN+rVV10 force constants in VASP, 4 runs (99 to 102 atoms): 437 to 1,153 s each on 16 vCPUs (AMD EPYC, Intel Xeon).", "r²SCAN+rVV10 elastic constants in VASP, 6 runs (99 to 102 atoms): 756 to 1,212 s each on 16 vCPUs (AMD EPYC, Intel Xeon).", "HSE06 levels in VASP, 4 runs (99 to 102 atoms): 103 to 196 s each on 16 vCPUs (AMD EPYC, Intel Xeon).", "r²SCAN optical spectrum in VASP, 4 runs (99 to 102 atoms): 530 to 930 s each on 16 vCPUs (AMD EPYC, Intel Xeon)."]}